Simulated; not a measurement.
{"formula": "Ca2Cu2SbP", "space_group": "P-6m2", "property": "electric field gradients and quadrupole couplings", "method": {"name": "r²SCAN", "program": "dft", "known_error": "In our tests on 74 crystals, 83 quadrupole couplings of various elements lay typically 10% from the measured ones, and within 25% four times in five, though small ones can be far off."}, "notes": ["The gradients are for atoms at rest. Vzz is the tensor's principal value of largest size. A coupling is the size of eQVzz/h, for the isotope's tabulated quadrupole moment Q (Stone, IAEA, INDC(NDS)-0833, 2021). A site's number counts its element's sites in the structure's order.", "Spin–orbit coupling is left out, which can move the gradients at and beside Sb. In our tests it moved some heavy elements' by next to nothing, and Bi's in Bi₂Se₃ by over half."], "caution": "Some of these results are doubtful; see the notes after them.", "values": {"sites": {"Ca": {"Vzz_1e21_V_per_m2": -0.19, "asymmetry": 0.0, "isotope": "43Ca", "quadrupole_coupling_size_MHz": 0.188, "highest_NQR_line_MHz": 0.04}, "Cu1": {"Vzz_1e21_V_per_m2": 7.67, "asymmetry": 0.0, "Vzz_axis": "along c", "isotope": "63Cu", "quadrupole_coupling_size_MHz": 40.8, "highest_NQR_line_MHz": 20.4}, "Cu2": {"Vzz_1e21_V_per_m2": 9.94, "asymmetry": 0.0, "Vzz_axis": "along c", "isotope": "63Cu", "quadrupole_coupling_size_MHz": 52.9, "highest_NQR_line_MHz": 26.4}, "Sb": {"Vzz_1e21_V_per_m2": 4.44, "asymmetry": 0.0, "isotope": "121Sb", "quadrupole_coupling_size_MHz": 58.3, "highest_NQR_line_MHz": 17.5}, "P": {"Vzz_1e21_V_per_m2": -3.85, "asymmetry": 0.0}}}, "structure": {"cell": {"a": 4.243, "c": 8.061}, "sites": [["Ca", "2g", 0, 0, 0.2357], ["Cu", "1c", "1/3", "2/3", 0], ["Cu", "1f", "2/3", "1/3", 0.5], ["Sb", "1d", "1/3", "2/3", 0.5], ["P", "1e", "2/3", "1/3", 0]], "relaxed_in": "r²SCAN", "starting_structure": "a calculated one from the Open Quantum Materials Database"}, "ground_state": {"method": "r²SCAN", "program": "dft", "energy_above_hull_meV_per_atom": 64, "magnetic_order": "none"}, "notes_on_the_results": {"notes": ["By Löwdin's projections, Cu1's d orbitals hold 9.77 electrons, and dxy + dx²−y² − (dxz + dyz)/2 − dz² is −0.05, with z along the axis of Vzz; Cu2's d orbitals hold 9.79 electrons, and dxy + dx²−y² − (dxz + dyz)/2 − dz² is −0.04, with z along the axis of Vzz. These counts move charge from anions to cations, so they compare only between sites with like neighbours, and to about 0.03 electron. A positive imbalance makes Vzz more positive, but uneven p orbitals, which aren't counted, often outweigh it.", "At Ca, Sb and P, a coarser mesh of k-points may change the gradient by up to a quarter, or by 0.04 × 10²¹ V/m² where it is small.", "The remaining notes are on the crystal's structure and ground state.", "The ground state's bands, in r²SCAN, touch or overlap only slightly, and that functional can close a real gap."]}, "run_times": {"this_property": ["r²SCAN single point with electric field gradients, 2 runs (6 atoms): 35 s (1,800 k-points) and 62 s (3,610 k-points) on 4 vCPUs (AMD EPYC).", "r²SCAN single point (6 atoms, 864 k-points): 29 s on 4 vCPUs (AMD EPYC).", "Together these used 8.4 vCPU-minutes."]}}